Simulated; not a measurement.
{"formula": "Mn5VO12", "space_group": "C2/m", "property": "effective masses", "method": {"name": "r²SCAN+U+rVV10 without spin–orbit coupling or phonons, as the bare bands' conductivity masses, averaged over each edge's carriers at 300 K", "program": "The DFT code and BoltzTraP2 26.3.1"}, "notes": ["The layers lie in the ab plane.", "A carrier's mass is the harmonic mean over directions.", "The distance to the next band is the least at one k-point, among the states within 0.1 eV of the edge.", "A density-of-states mass is that of one band with both spins which would hold as many carriers.", "The moments are held in their order, which a real crystal may have lost at 300 K. Another order, even of nearly the same energy, can halve or double a heavy mass.", "Values are capped at 50 mₑ. A heavier mass is only rough, and the interpolation's noise can make it far too light.", "The calculated cell is nearly 3 copies of a smaller one. That folds the bands, so the next band can be the same one, brought from another wavevector.", "These masses can depend strongly on the U, and with the same U two codes differed by a quarter in one of our tests. Real carriers in such a crystal may hop as small polarons, which are left out.", "The remaining notes are on the crystal's structure and ground state.", "In our tests on oxides, the gap in r²SCAN with a U missed measured ones by 0.5 eV on average, and was about as often too wide as too narrow.", "r²SCAN+U+rVV10 can choose the wrong magnetic order, or give one to a crystal that really has none."], "caution": "Some of these results are doubtful; see the notes after them.", "values": {"electron_mass_mₑ": 2.9, "electron_masses_by_direction_mₑ": {"at 3° from a": 1.9, "along b": 2.2, "at 3° from the normal to the ab plane": 24}, "electron_mass_within_layers_mₑ": 2.0, "electron_density_of_states_mass_mₑ": 3.3, "effective_density_of_conduction_states_at_300_K_per_cm3": 1.5e+20, "distance_to_the_next_conduction_band_of_its_spin_eV": 0.01, "distance_to_the_conduction_bottom_of_the_other_spin_eV": 0.63, "hole_mass_mₑ": 11, "hole_masses_by_direction_mₑ": {"along b": 4.6, "at 4° from the normal to the bc plane": 23, "at 4° from c": "over 50"}, "hole_mass_within_layers_mₑ": 7.6, "hole_density_of_states_mass_mₑ": 12, "effective_density_of_valence_states_at_300_K_per_cm3": 9.8e+20, "distance_to_the_next_valence_band_of_its_spin_eV": 0.88, "distance_to_the_valence_top_of_the_other_spin_eV": 1.12}, "structure": {"cell": {"a": 4.954, "b": 8.668, "c": 8.963, "beta": 79.86}, "sites": [["Mn", "2a", 0, 0, 0], ["Mn", "4g", 0, 0.3333, 0], ["Mn", "4h", 0, 0.1679, 0.5], ["V", "2d", 0, 0.5, 0.5], ["O", "4i", 0.2048, 0, 0.3938], ["O", "4i", 0.3679, 0, 0.8932], ["O", "8j", 0.2012, 0.3285, 0.3914], ["O", "8j", 0.1322, 0.1666, 0.1066]], "relaxed_in": "r²SCAN+U+rVV10 (U = 1.7 eV on Mn and 1 eV on V)", "starting_structure": "a calculated one from the Materials Project"}, "ground_state": {"method": "r²SCAN+U+rVV10", "program": "dft", "energy_above_hull_meV_per_atom": 117, "magnetic_order": "ferromagnetic", "kind_of_order_is_decided_in_this_method": false}, "notes_on_the_results": {"notes": ["Holes: 4.56 mₑ along b, 23.2 at 4° from the normal to the bc plane and 150 at 4° from c, with a harmonic mean of 11.1. Within the layers the mass runs from 4.56 mₑ along b to 23.4 along a, with a harmonic mean of 7.63. Their density-of-states mass, that of one band with both spins which would hold as many carriers as all their valleys do, is 11.5 mₑ. At the edge's own wavevector, the next band of its spin lies 1.03 eV lower. Among the states within 0.1 eV of the edge, that vertical distance falls to about 0.88 eV. The other spin's edge lies about 1.12 eV lower.", "The gap of these bands, 0.99 eV, is well under HSE06's, 2.45, but HSE06 can overstate the gaps of such compounds, so either may be the nearer.", "The remaining notes are on the crystal's structure and ground state.", "The magnetic order is undecided, since the lowest states are too close to rank with confidence."], "on_the_method": {"known_error": "We have no test on magnets or on bands as narrow as its holes', whose masses depend strongly on the functional and the U, and whose real carriers often hop as small polarons."}}, "run_times": {"this_property": ["r²SCAN+U+rVV10 single point with band energies, 6 runs (18 atoms, 224 k-points, spin-polarised): from 24 s (bands at 2 k-points) to 67 s (bands at 297 k-points) on 16 vCPUs, summing to 4.7 min.", "BoltzTraP2, band interpolation and Boltzmann transport (18 atoms, 6 bands, 704 irreducible k-points): 19 s on 4 vCPUs (AMD EPYC).", "Together these used 77 vCPU-minutes."]}}